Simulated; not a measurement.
{"formula": "Sr2MgZrS5", "space_group": "Cmc2_1", "property": "electric field gradients and quadrupole couplings", "method": {"name": "r²SCAN", "program": "dft", "known_error": "In our tests on 74 crystals, 83 quadrupole couplings of various elements lay typically 10% from the measured ones, and within 25% four times in five, though small ones can be far off."}, "notes": ["The gradients are for atoms at rest. Vzz is the tensor's principal value of largest size. A coupling is the size of eQVzz/h, for the isotope's tabulated quadrupole moment Q (Stone, IAEA, INDC(NDS)-0833, 2021). A site's number counts its element's sites in the structure's order.", "The remaining notes are on the crystal's structure and ground state.", "The gap in r²SCAN is typically 20 to 30% too narrow, by our tests."], "caution": "Some of these results are doubtful; see the notes after them.", "structure": {"cell": {"a": 3.95, "b": 16.83, "c": 12.851}, "sites": [["Sr", "4a", 0, 0.0946, 0], ["Sr", "4a", 0, 0.1305, 0.3636], ["Mg", "4a", 0, 0.4486, 0.219], ["Zr", "4a", 0, 0.2196, 0.6451], ["S", "4a", 0, 0.0668, 0.6127], ["S", "4a", 0, 0.2731, 0.0075], ["S", "4a", 0, 0.3004, 0.2752], ["S", "4a", 0, 0.3667, 0.6712], ["S", "4a", 0, 0.4986, 0.8897]], "relaxed_in": "r²SCAN", "starting_structure": "a calculated one from the Alexandria database"}, "values": {"sites": {"Sr1": {"Vzz_1e21_V_per_m2": -6.1, "asymmetry": 0.77, "isotope": "87Sr", "quadrupole_coupling_size_MHz": 45.0, "highest_NQR_line_MHz": 7.12}, "Sr2": {"Vzz_1e21_V_per_m2": 3.2, "asymmetry": 0.86, "isotope": "87Sr", "quadrupole_coupling_size_MHz": 23.6, "highest_NQR_line_MHz": 3.69}, "Mg": {"Vzz_1e21_V_per_m2": 2.36, "asymmetry": 0.65, "Vzz_axis": "towards a neighbouring S", "isotope": "25Mg", "quadrupole_coupling_size_MHz": 11.4, "highest_NQR_line_MHz": 3.19}, "Zr": {"Vzz_1e21_V_per_m2": -6.05, "asymmetry": 0.59, "isotope": "91Zr", "quadrupole_coupling_size_MHz": 25.7, "highest_NQR_line_MHz": 7.28}, "S1": {"Vzz_1e21_V_per_m2": 1.27, "asymmetry": 0.15, "isotope": "33S", "quadrupole_coupling_size_MHz": 2.14, "highest_NQR_line_MHz": 1.07}, "S2": {"Vzz_1e21_V_per_m2": 3.81, "asymmetry": 0.95, "isotope": "33S", "quadrupole_coupling_size_MHz": 6.39, "highest_NQR_line_MHz": 3.64}, "S3": {"Vzz_1e21_V_per_m2": 2.1, "asymmetry": 0.69, "isotope": "33S", "quadrupole_coupling_size_MHz": 3.52, "highest_NQR_line_MHz": 1.89}, "S4": {"Vzz_1e21_V_per_m2": 1.7, "asymmetry": 0.54, "isotope": "33S", "quadrupole_coupling_size_MHz": 2.85, "highest_NQR_line_MHz": 1.5}, "S5": {"Vzz_1e21_V_per_m2": 1.28, "asymmetry": 0.75, "isotope": "33S", "quadrupole_coupling_size_MHz": 2.14, "highest_NQR_line_MHz": 1.17}}}, "ground_state": {"method": "r²SCAN", "program": "dft", "energy_above_hull_meV_per_atom": 36, "magnetic_order": "none"}, "notes_on_the_results": {"notes": ["Where the asymmetry is near 1, Vzz's sign and axis say little."]}, "run_times": {"this_property": ["r²SCAN single point with electric field gradients (18 atoms, 120 k-points): 34 s on 4 vCPUs (AMD EPYC)."]}}